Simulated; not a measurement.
{"formula": "TaI2Cl2", "space_group": "Immm", "property": "electric field gradients and quadrupole couplings", "method": {"name": "r²SCAN+rVV10", "program": "dft", "known_error": "In our tests on 74 crystals, 83 quadrupole couplings of various elements lay typically 10% from the measured ones, and within 25% four times in five, though small ones can be far off."}, "notes": ["The gradients are for atoms at rest. Vzz is the tensor's principal value of largest size. A coupling is the size of eQVzz/h, for the isotope's tabulated quadrupole moment Q (Stone, IAEA, INDC(NDS)-0833, 2021). A site's number counts its element's sites in the structure's order.", "Spin–orbit coupling is left out, which can move the gradients at and beside Ta and I. In our tests it moved some heavy elements' by next to nothing, and Bi's in Bi₂Se₃ by over half.", "The remaining notes are on the crystal's structure and ground state.", "The gap of a halide in r²SCAN+rVV10 is typically 25 to 35% too narrow, by our tests."], "values": {"sites": {"Ta": {"Vzz_1e21_V_per_m2": -16.7, "asymmetry": 0.49, "isotope": "181Ta", "quadrupole_coupling_size_MHz": 1283, "highest_NQR_line_MHz": 268}, "I1": {"Vzz_1e21_V_per_m2": -32.2, "asymmetry": 0.13, "isotope": "127I", "quadrupole_coupling_size_MHz": 536, "highest_NQR_line_MHz": 160}, "I2": {"Vzz_1e21_V_per_m2": -38.5, "asymmetry": 0.58, "isotope": "127I", "quadrupole_coupling_size_MHz": 641, "highest_NQR_line_MHz": 182}, "Cl": {"Vzz_1e21_V_per_m2": 5.25, "asymmetry": 0.19, "Vzz_axis": "along b (towards a neighbouring Ta)", "isotope": "35Cl", "quadrupole_coupling_size_MHz": 10.4, "highest_NQR_line_MHz": 5.21}}}, "structure": {"cell": {"a": 7.503, "b": 8.182, "c": 9.816}, "sites": [["Ta", "4e", 0.208, 0, 0], ["I", "4i", 0, 0, 0.231], ["I", "4j", 0.5, 0, 0.1936], ["Cl", "8n", 0.23, 0.2826, 0]], "relaxed_in": "r²SCAN+rVV10", "starting_structure": "a calculated one from the Materials Project"}, "ground_state": {"method": "r²SCAN+rVV10", "program": "dft", "energy_above_hull_meV_per_atom": 0, "magnetic_order": "none"}, "notes_on_the_results": {"notes": ["By Löwdin's projections, Cl's p orbital along the axis of Vzz holds 1.72 electrons, and the two across it 1.82 each on average. These counts move charge from anions to cations, so they compare only between sites with like neighbours, and to about 0.03 electron. In our tests an imbalance of under 0.2 electron followed the gradient poorly."]}, "run_times": {"this_property": ["r²SCAN+rVV10 single point with electric field gradients (10 atoms, 5×5×5 k-mesh): 16 s on 4 vCPUs (AMD EPYC).", "r²SCAN+rVV10 single point (10 atoms, 5×5×5 k-mesh): 17 s on 4 vCPUs (AMD EPYC).", "Together these used 2.2 vCPU-minutes."]}}